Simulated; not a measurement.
{"formula": "Sc2(SeO3)2(SeO4)", "space_group": "P2_1/c", "property": "Seebeck coefficient against doping and temperature", "of": {"carriers": "electrons"}, "method": {"name": "Boltzmann equation at a constant relaxation time, on r²SCAN's bands with spin–orbit coupling", "program": "The DFT code and BoltzTraP2 26.3.1", "known_error": "In our only tests with gaps over 1 eV in r²SCAN, on three oxides and TiCoSb, whose gaps reach 2.2 eV, it fell short of all 14 measured coefficients, typically by a third. Our checks add no k-points between the lines that a note describes, so a value can occasionally be off by several times what they show, above all where many bands cross near an edge, as in a supercell."}, "notes": ["Each mass is that of one parabolic band with as many electrons and the same conductivity or Seebeck coefficient.", "The values without an axis are for grains of all orientations side by side. In so low a symmetry the axes are the conductivity's principal ones, which are found anew at each doping and temperature.", "While one sign of carrier conducts, the coefficient depends on how the relaxation time changes with energy, and not on its length. The second set of values has scattering in proportion to the density of states, which in doped crystals missed measurements by more, nearly always falling short, and sometimes had the wrong sign.", "The highest power factor is sought among the dopings of 10¹⁷ to 10²¹ per cm³ that give the coefficient the carriers' own sign, and leave the Fermi level within 0.5 eV of the gap.", "Doping only moves the Fermi level in the static crystal's bands, which is crude at 10²¹ per cm³. Phonon drag and polarons are left out, and whether the crystal can be so doped or so heated isn't calculated.", "The remaining notes are on the crystal's structure and ground state.", "The gap in r²SCAN is typically 20 to 30% too narrow, by our tests."], "caution": "Some of these results are doubtful; see the notes after them.", "structure": {"cell": {"a": 6.555, "b": 10.881, "c": 12.775, "beta": 104.01}, "sites": [["Sc", "4e", 0.1991, 0.1602, 0.409], ["Sc", "4e", 0.2688, 0.7093, 0.5368], ["Se", "4e", 0.1397, 0.6478, 0.7794], ["Se", "4e", 0.2869, 0.1039, 0.0454], ["Se", "4e", 0.3207, 0.5304, 0.1491], ["O", "4e", 0.0701, 0.1954, 0.0011], ["O", "4e", 0.0808, 0.2208, 0.7714], ["O", "4e", 0.0896, 0.5089, 0.815], ["O", "4e", 0.1236, 0.6305, 0.0864], ["O", "4e", 0.2294, 0.5282, 0.4784], ["O", "4e", 0.2734, 0.725, 0.8833], ["O", "4e", 0.2901, 0.6357, 0.6934], ["O", "4e", 0.3121, 0.0743, 0.5531], ["O", "4e", 0.4124, 0.1808, 0.9611], ["O", "4e", 0.4913, 0.1319, 0.3688]], "relaxed_in": "r²SCAN", "starting_structure": "a measured one from the Crystallography Open Database"}, "values": {"net_doping_per_cm3": [1e+18, 1e+19, 1e+20, 1e+21], "seebeck_coefficient_microvolt_per_K": {"300 K": [-691, -493, -297, -114], "600 K": [-753, -554, -356, -157], "900 K": [-779, -580, -382, -181]}, "seebeck_coefficient_with_scattering_by_density_of_states_microvolt_per_K": {"300 K": [-626, -428, -232, -65], "600 K": [-716, -517, -320, -128], "900 K": [-755, -557, -358, -161]}, "seebeck_coefficient_by_axis_microvolt_per_K": {"best conducting": {"300 K": [-694, -495, -299, -110], "600 K": [-746, -547, -349, -147], "900 K": [-769, -570, -372, null]}, "second": {"300 K": [-694, -496, -300, -118], "600 K": [-757, -558, -360, -161], "900 K": [-782, -584, -385, -184]}, "third": {"300 K": [-679, -481, -287, -124], "600 K": [-772, -574, -376, -185], "900 K": [-805, -607, -409, -210]}}, "conductivity_over_relaxation_time_1e18_per_ohm_m_s": {"300 K": [0.0052, 0.051, 0.49, 3.6], "600 K": [0.0028, 0.028, 0.27, 2.3], "900 K": [0.0019, 0.019, 0.19, 1.6]}, "conductivity_over_relaxation_time_by_axis_1e18_per_ohm_m_s": {"best conducting": {"300 K": [0.0095, 0.095, 0.91, 6.8], "600 K": [0.005, 0.05, 0.49, 4.1], "900 K": [0.0033, 0.033, 0.32, null]}, "second": {"300 K": [0.0035, 0.035, 0.33, 2.5], "600 K": [0.0019, 0.019, 0.19, 1.6], "900 K": [0.0013, 0.013, 0.13, 1.2]}, "third": {"300 K": [0.0025, 0.025, 0.23, 1.6], "600 K": [0.0014, 0.014, 0.14, 1.2], "900 K": [0.0011, 0.011, 0.11, 0.98]}}, "fermi_level_above_the_conduction_band_bottom_eV": {"300 K": [-0.15, -0.09, -0.03, 0.04], "600 K": [-0.37, -0.25, -0.13, 0.0], "900 K": [-0.6, -0.42, -0.24, -0.05]}, "conductivity_mass_in_electron_masses": {"300 K": [5.5, 5.5, 5.7, 7.8], "600 K": [10, 10, 10, 12], "900 K": [15, 15, 15, 17]}, "seebeck_mass_in_electron_masses": {"300 K": [4.6, 4.6, 4.6, 4.2], "600 K": [3.7, 3.7, 3.7, 3.3], "900 K": [3.0, 3.0, 3.0, 2.7]}, "highest_power_factor_over_relaxation_time_1e10_W_per_m_K2_s": {"300 K": 6.0, "600 K": 6.0, "900 K": 5.5}, "doping_at_that_power_factor_per_cm3": {"300 K": 4e+20, "600 K": 6e+20, "900 K": 8e+20}, "seebeck_coefficient_at_that_power_factor_microvolt_per_K": {"300 K": -185, "600 K": -197, "900 K": -201}, "gap_of_these_bands_eV": 4.48}, "ground_state": {"method": "r²SCAN", "program": "dft", "energy_above_hull_meV_per_atom": 0, "magnetic_order": "none"}, "notes_on_the_results": {"notes": ["The electrons are so heavy that they may hop rather than move in bands, which the calculation assumes.", "The bands have a gap of 4.48 eV, against a gap of 4.48 eV without spin–orbit coupling.", "The sums count the calculated bands' states within 1.2 eV of the band edges, with BoltzTraP2's limit on the Fermi function's argument (fd._FD_XMAX) set to 60. For the second set, our script finds the mean squared velocity at each energy in bins of 0.005 meV, on up to eight randomly shifted k-meshes.", "BoltzTraP2 interpolated the bands from 126 k-points that symmetry leaves distinct, and misses further points near the edges by about 3 meV. The crystal's lattice planes lie up to 12.4 Å apart, so each k-point near a band edge was put on a line of 12 across the zone, at right angles to those planes. As a check, the sums were repeated with lines of half as many, and with a Fourier series that is smoother from one line to the next, each time with other random shifts. That changes the given tables of Seebeck coefficients and conductivities by 5% or less, with a coefficient's size taken as at least 86 μV/K and at most 500. Any that it changes by over 5%, or doesn't give, is null, as is an axis's coefficient wherever its conductivity is. So is any mass or power factor that rests on one, or itself changes by over 10%, or whose best doping isn't settled."]}, "run_times": {"this_property": ["r²SCAN+SOC single point with band energies, 2 runs (60 atoms, 16 k-points): 2.3 min (bands at 20 k-points) and 5.3 min (bands at 51 k-points) on 16 vCPUs (Intel Xeon).", "r²SCAN+SOC single point with band energies, 2 runs (60 atoms, 16 k-points): 3.6 min (bands at 47 k-points) and 7.5 min (bands at 46 k-points) on 16 vCPUs (Intel Xeon).", "BoltzTraP2, band interpolation and Boltzmann transport, 3 runs (60 atoms, 57 bands): from 30 s (66 irreducible k-points) to 31 s (126 irreducible k-points) on 4 vCPUs (AMD EPYC), summing to 91 s.", "Together these used 5.1 vCPU-hours."]}}